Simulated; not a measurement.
{"material": "R-3m Pt₃Te₄(0001) on P4/mmm TiAlN₂(001) [rock salt (100)]", "family": "joints between two conductors", "design": {"substrate": "TiAlN2", "film": "Pt3Te4", "fit": 1}, "method": "One abrupt interface between two stoichiometric slabs in vacuum, at 0 K, with the film strained to the substrate. Indices are on the axes of each space group's standard setting. Each crystal was relaxed beforehand in r²SCAN+rVV10 in VASP. The learned potential PET-MAD ranked its faces and endings, and with D3 chose the arrangement, and but for magnetic metals and some other magnets set the film's thinning and inner displacements and each slab's far face, which DFT holds as they are. r²SCAN+rVV10 in our DFT code (PAW, 480 eV, dipole correction) relaxed up to 6 Å on each side of the interface, and the same atoms of each slab alone, for up to three pairs of endings. The values are those of the pair with the highest work of separation less the cost of its two cuts, which is the potential's less what the bare slabs gain in DFT.", "check_against_measurements": {"summary": "The works were compared with published values for 30 pairs. The 6 pairs of solid elements, whose values rest on estimated surface energies, were 0.27 J/m² off (root mean square), but the 24 of a metal on a carbide, nitride or boride, mostly measured as liquid drops and then raised by 28% (the median by which the solid metals' calculated surface energies exceed their liquids' measured surface tensions), were 1.3 J/m² too high on average, and their differences hardly beat predicting none (1.15 against 1.26 J/m²). The work functions of 41 faces, nearly all of elements, were 0.31 eV off, and 0.11 eV too low on average. Works between other compounds, and the distance, are unchecked. About a fifth of the library was added after this comparison: most of its magnets, ordered alloys and semimetals, every crystal of over 24 atoms, and those with Pr, Nd or a noble gas.", "properties": {"work of separation": {"bar": "missed, with an error in a change of 1.18 J/m², against a bar of 0.45 and 1.44 for predicting no change", "least_change_taken_as_resolved": "1.45 J/m²"}, "contact potential": {"bar": "missed, with an error in a change of 0.41 eV, against a bar of 0.30 and 0.82 for predicting no change", "least_change_taken_as_resolved": "0.45 eV"}}}, "warnings": ["Under this face, TiAlN₂'s ordered cell has planes with unlike shares of Al and Ti, where a random alloy's are alike. So its bare levels and the values belong to this ordering and ending, and needn't be the alloy's.", "TiAlN₂ is a small ordered cell, which stands for a crystal whose mixed atoms are usually disordered.", "Nothing tests how far the two crystals would react in time, or whether this interface could be grown. Other faces, endings or oxygen contents can give very different values."], "substrate": {"formula": "TiAlN2", "space_group": "P4/mmm", "lattice_lengths_A": [2.923, 2.923, 4.207], "face": "(001)", "cells_in_the_ending": 1, "outer_planes_before_relaxing": "TiN, AlN at 2.1 Å", "on_the_relaxed_bare_face": "each element's outermost atom lies at a depth of 0.0 Å for N, 0.0 Å for Ti and 2.1 Å for Al", "bare_work_function_eV": 1.66}, "film": {"formula": "Pt3Te4", "space_group": "R-3m", "lattice_lengths_A": [3.997, 3.997, 36.232], "face": "(0001)", "cells_in_the_ending": 1, "outer_planes_before_relaxing": "Te, Pt at 1.2 Å, Pt at 2.7 Å", "on_the_relaxed_bare_face": "each element's outermost atom lies at a depth of 0.0 Å for Te and 1.2 Å for Pt", "note": "The lattice lengths are the unstrained crystal's, and the bare levels the strained film's.", "bare_work_function_eV": 4.79}, "fit": "3 cells of Pt₃Te₄(0001) on 5 of TiAlN₂(001), with [1-210] along [110], in 42.7 Å² and 81 atoms; the film is strained by +3.4% and −0.5% in the plane and −1.7% along its normal", "values": {"work_of_separation_J_per_m2": 1.46, "shortest_distance_across_A": 2.91, "contact_potential_eV": 3.14}, "standard_errors": {}, "definitions": {"work_of_separation_J_per_m2": "The energy to part the interface into two relaxed slabs, with the film still strained.", "shortest_distance_across_A": "The shortest distance between an atom of the substrate and one of the film.", "contact_potential_eV": "The film's work function less the substrate's, on the bare faces that join."}, "search": ["the learned potential PET-MAD, with D3's dispersion, relaxed 32 placings of 4 pairs of endings, and has a work of separation of 1.39 J/m² for this one", "TiAlN₂ ends, before relaxing and in one cell of its face, in TiN, AlN at 2.1 Å", "Pt₃Te₄ ends, before relaxing and in one cell of its face, in Te, Pt at 1.2 Å, Pt at 2.7 Å", "TiAlN₂'s indices are on its ordered cell's axes, and its (001) is the (100) face of its parent rock salt"], "other_endings": ["in the same DFT with Pt₃Te₄ ending in Te, Pt at 1.4 Å, Te at 2.8 Å, which ranks 0.25 J/m² behind: contact potential +3.02 eV and work of separation 1.21 J/m², with a bare work function of 4.67 eV for Pt₃Te₄ and Te–Ti nearest across (its joined cell's furthest atom, of Te, moved 0.21 Å)", "in the same DFT with TiAlN₂ ending in AlN, TiN at 2.1 Å, which ranks 0.46 J/m² behind: contact potential +2.20 eV and work of separation 0.98 J/m², with a bare work function of 2.59 eV for TiAlN₂ and Te–Al nearest across (its joined cell's furthest atom, of Al, moved 0.24 Å)"], "bonding": "shortest distance across 2.91 Å (Te–Ti, the film's atom first); contacts within 1.17 times their covalent radii and 0.7 Å of both atoms' shortest: Te–Ti 11.7 per nm² at 2.91–3.49 Å", "structure": {"cell_A": [[2.923, 2.923, 0.0], [-8.77, 5.847, 0.0], [0.0, 0.0, 35.84]], "symbols": "Al N Ti N Al N Ti N Al N Ti N Al N Ti N Al N Ti N Al N Ti N Al N Ti N Al N Ti N Al N Ti N Al N Ti N Al N Ti N Al N Ti N Al N Ti N Al N Ti N Al N Ti N Te Pt Te Te Pt Pt Te Te Pt Te Te Pt Pt Te Te Pt Te Te Pt Pt Te", "substrate_atoms": 60, "positions_from_the_learned_potential_A": [[-5.85, 5.85, 6.74], [-4.39, 7.31, 6.65], [-4.39, 7.31, 8.81], [-5.85, 5.85, 8.82], [-5.85, 5.85, 10.89], [-4.39, 7.31, 10.89], [-4.38, 7.31, 12.98], [-5.84, 5.85, 12.96], [-5.84, 5.85, 15.06], [-4.38, 7.32, 15.05], [-4.38, 7.32, 17.11], [-5.82, 5.85, 17.03], [-2.92, 2.93, 6.74], [-1.47, 4.39, 6.65], [-1.46, 4.38, 8.81], [-2.92, 2.92, 8.82], [-2.92, 2.92, 10.89], [-1.46, 4.39, 10.89], [-1.46, 4.38, 12.97], [-2.92, 2.92, 12.96], [-2.92, 2.92, 15.06], [-1.45, 4.38, 15.05], [-1.45, 4.39, 17.1], [-2.92, 2.94, 17.04], [-2.92, 5.85, 6.74], [-4.39, 4.39, 6.65], [-4.39, 4.38, 8.81], [-2.92, 5.85, 8.82], [-2.92, 5.85, 10.89], [-4.39, 4.39, 10.89], [-4.38, 4.39, 12.98], [-2.92, 5.85, 12.96], [-2.91, 5.86, 15.05], [-4.37, 4.4, 15.03], [-4.35, 4.41, 17.14], [-2.88, 5.89, 17.01], [-0.0, 0.0, 6.74], [1.46, 1.46, 6.65], [1.46, 1.46, 8.81], [2.92, 2.92, 8.82], [0.0, 0.0, 10.89], [1.46, 1.46, 10.89], [-7.31, 7.3, 12.98], [-5.85, 8.77, 12.96], [2.91, 2.92, 15.07], [-7.32, 7.29, 15.05], [-7.32, 7.28, 17.15], [2.89, 2.9, 17.05], [-0.0, 2.93, 6.74], [-1.47, 1.46, 6.65], [-1.46, 1.46, 8.81], [-0.0, 2.92, 8.82], [0.0, 2.92, 10.89], [-1.46, 1.46, 10.89], [-1.46, 1.46, 12.98], [-0.0, 2.92, 12.96], [-0.0, 2.91, 15.07], [-1.48, 1.45, 15.05], [-1.49, 1.44, 17.16], [-0.03, 2.88, 17.05], [-7.51, 6.26, 29.19], [1.93, 2.67, 27.82], [-5.19, 6.88, 26.46], [-7.41, 6.2, 23.77], [2.04, 2.6, 22.58], [-0.23, 1.94, 21.17], [-7.31, 6.24, 19.95], [-3.61, 5.29, 29.19], [-5.86, 4.62, 27.82], [-4.22, 2.98, 26.46], [-3.52, 5.26, 23.76], [-5.76, 4.57, 22.53], [-5.08, 6.84, 21.09], [-3.58, 5.02, 19.95], [0.29, 4.32, 29.19], [-1.97, 3.65, 27.82], [-0.32, 2.01, 26.46], [0.31, 4.19, 23.78], [-1.94, 3.52, 22.57], [-4.19, 2.83, 21.12], [0.49, 4.17, 19.98]], "relaxed_positions_A": [[-5.85, 5.85, 6.74], [-4.39, 7.31, 6.65], [-4.39, 7.31, 8.81], [-5.85, 5.85, 8.82], [-5.85, 5.85, 10.89], [-4.39, 7.31, 10.89], [-4.39, 7.31, 13.0], [-5.85, 5.85, 12.98], [-5.85, 5.85, 15.1], [-4.39, 7.32, 15.08], [-4.38, 7.31, 17.18], [-5.83, 5.85, 17.08], [-2.92, 2.93, 6.74], [-1.47, 4.39, 6.65], [-1.46, 4.38, 8.81], [-2.92, 2.92, 8.82], [-2.92, 2.92, 10.89], [-1.46, 4.39, 10.89], [-1.46, 4.38, 13.0], [-2.92, 2.92, 12.98], [-2.92, 2.92, 15.1], [-1.46, 4.38, 15.08], [-1.47, 4.39, 17.18], [-2.93, 2.93, 17.09], [-2.92, 5.85, 6.74], [-4.39, 4.39, 6.65], [-4.39, 4.38, 8.81], [-2.92, 5.85, 8.82], [-2.92, 5.85, 10.89], [-4.39, 4.39, 10.89], [-4.38, 4.39, 13.0], [-2.92, 5.85, 12.98], [-2.92, 5.86, 15.09], [-4.37, 4.4, 15.06], [-4.36, 4.41, 17.21], [-2.89, 5.89, 17.05], [-0.0, 0.0, 6.74], [1.46, 1.46, 6.65], [1.46, 1.46, 8.81], [2.92, 2.92, 8.82], [0.0, 0.0, 10.89], [1.46, 1.46, 10.89], [-7.32, 7.31, 13.0], [-5.85, 8.77, 12.97], [2.9, 2.92, 15.11], [-7.32, 7.3, 15.08], [-7.32, 7.28, 17.24], [2.89, 2.9, 17.1], [-0.0, 2.93, 6.74], [-1.47, 1.46, 6.65], [-1.46, 1.46, 8.81], [-0.0, 2.92, 8.82], [0.0, 2.92, 10.89], [-1.46, 1.46, 10.89], [-1.47, 1.46, 13.0], [-0.0, 2.92, 12.98], [-0.0, 2.9, 15.11], [-1.48, 1.45, 15.08], [-1.5, 1.44, 17.25], [-0.03, 2.88, 17.09], [-7.46, 6.25, 29.16], [1.97, 2.66, 27.79], [-5.15, 6.87, 26.43], [-7.38, 6.23, 23.8], [2.08, 2.62, 22.62], [-0.19, 1.97, 21.22], [-7.28, 6.28, 19.97], [-3.57, 5.28, 29.16], [-5.82, 4.61, 27.79], [-4.18, 2.97, 26.43], [-3.49, 5.31, 23.76], [-5.72, 4.6, 22.55], [-5.03, 6.88, 21.09], [-3.55, 5.01, 19.96], [0.33, 4.3, 29.16], [-1.92, 3.63, 27.79], [-0.28, 1.99, 26.43], [0.31, 4.19, 23.8], [-1.93, 3.52, 22.62], [-4.19, 2.82, 21.15], [0.54, 4.2, 20.02]], "largest_force_eV_per_A": 0.017}, "run_times": ["structure search with the learned potential PET-MAD and D3 (81 atoms): 117 s on 16 vCPUs (Intel Xeon).", "r²SCAN+rVV10 relaxation of a slab in our DFT code, 7 runs (21 to 81 atoms): 46 to 149 s each on 16 vCPUs (AMD EPYC, Intel Xeon).", "r²SCAN+rVV10 single point of a slab in our DFT code, 7 runs (21 to 81 atoms): 31 to 177 s each on 16 vCPUs (AMD EPYC, Intel Xeon)."]}